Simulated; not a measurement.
{"formula": "RbPbVS4", "space_group": "P2_1/m", "property": "electric field gradients and quadrupole couplings", "method": {"name": "r²SCAN+rVV10", "program": "dft", "known_error": "In our tests on 74 crystals, 83 quadrupole couplings of various elements lay typically 10% from the measured ones, and within 25% four times in five, though small ones can be far off."}, "notes": ["The gradients are for atoms at rest. Vzz is the tensor's principal value of largest size. A coupling is the size of eQVzz/h, for the isotope's tabulated quadrupole moment Q (Stone, IAEA, INDC(NDS)-0833, 2021). A site's number counts its element's sites in the structure's order.", "Spin–orbit coupling is left out, which can move the gradients at and beside Pb. In our tests it moved some heavy elements' by next to nothing, and Bi's in Bi₂Se₃ by over half.", "We haven't compared a gradient at Pb with measurement, so the known error doesn't cover it."], "caution": "Some of these results are doubtful; see the notes after them.", "structure": {"cell": {"a": 6.739, "b": 6.76, "c": 8.775, "beta": 107.63}, "sites": [["Rb", "2e", 0.2185, 0.25, 0.4297], ["Pb", "2e", 0.2506, 0.25, 0.9443], ["V", "2e", 0.6984, 0.25, 0.8128], ["S", "2e", 0.8915, 0.25, 0.6576], ["S", "2e", 0.8904, 0.25, 0.0574], ["S", "4f", 0.5046, 0.4988, 0.2261]], "relaxed_in": "r²SCAN+rVV10", "starting_structure": "a calculated one from the Alexandria database"}, "values": {"sites": {"Rb": {"Vzz_1e21_V_per_m2": 1.32, "asymmetry": 0.01, "isotope": "87Rb", "quadrupole_coupling_size_MHz": 4.26, "highest_NQR_line_MHz": 2.13}, "Pb": {"Vzz_1e21_V_per_m2": 20.6, "asymmetry": 0.33}, "V": {"Vzz_1e21_V_per_m2": -1.7, "asymmetry": 0.28, "Vzz_axis": "at 55° to its shortest bond (to S)", "isotope": "51V", "quadrupole_coupling_size_MHz": 2.14, "highest_NQR_line_MHz": 0.456}, "S1": {"Vzz_1e21_V_per_m2": 3.65, "asymmetry": 0.23, "isotope": "33S", "quadrupole_coupling_size_MHz": 6.12, "highest_NQR_line_MHz": 3.09}, "S2": {"Vzz_1e21_V_per_m2": 2.94, "asymmetry": 0.21, "isotope": "33S", "quadrupole_coupling_size_MHz": 4.93, "highest_NQR_line_MHz": 2.48}, "S3": {"Vzz_1e21_V_per_m2": -1.3, "asymmetry": 0.9, "isotope": "33S", "quadrupole_coupling_size_MHz": 2.18, "highest_NQR_line_MHz": 1.23}}}, "ground_state": {"method": "r²SCAN+rVV10", "program": "dft", "energy_above_hull_meV_per_atom": 0, "magnetic_order": "none"}, "notes_on_the_results": {"notes": ["By Löwdin's projections, V's d orbitals hold 3.72 electrons, and dxy + dx²−y² − (dxz + dyz)/2 − dz² is −0.06, with z along the axis of Vzz. These counts move charge from anions to cations, so they compare only between sites with like neighbours, and to about 0.03 electron. A positive imbalance makes Vzz more positive, but uneven p orbitals, which aren't counted, often outweigh it.", "Where the asymmetry is near 1, Vzz's sign and axis say little.", "The remaining notes are on the crystal's structure and ground state.", "Spin–orbit coupling narrows the gap in r²SCAN+rVV10 little, if at all. In our tests on such compounds of Pb, Bi or Po, that gap was typically 20 to 30% narrower than HSE06's, which may itself be too wide."]}, "run_times": {"this_property": ["r²SCAN+rVV10 single point with electric field gradients (14 atoms, 96 k-points): 13 s on 16 vCPUs (Intel Xeon).", "r²SCAN+rVV10 single point (14 atoms, 96 k-points): 17 s on 16 vCPUs (Intel Xeon).", "Together these used 8.0 vCPU-minutes."]}}